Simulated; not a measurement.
{"material": "amorphous Hf₀.₆Al₀.₄O₁.₈ on GaN", "family": "amorphous insulators on GaN and silicon carbide", "design": {"channel": "GaN", "host": "Hf", "guest": "Al", "share": 0.4, "nitrogen": 0}, "what": "band alignment of amorphous Hf₀.₆Al₀.₄O₁.₈ on GaN(0001)", "method": "The line-up is the mean of 10 stacks in r²SCAN, and the insulator's edges are the median of 6 vibrating cells in dielectric-dependent PBE0. All were quenched with the learned potential PET-MAD. The channel's edges are HSE06's, with spin–orbit coupling. The code is our DFT code, but for the channel's lattice and spin–orbit shift and the permittivity, which are VASP's. The interfaces are abrupt, with no interlayer. A stack has a gap if r²SCAN gives it over 0.3 eV at its one k-point. The others are averaged in, and the barriers are unsound if they are the majority. The optical permittivity is from r²SCAN in VASP.", "check_against_measurements": {"summary": "Barriers for holes were compared with 18 photoemission values from three groups, mostly of simple oxides on GaN. A change of insulator within one group's values was 0.63 eV off, against 1.03 eV for predicting no change, but among the metal oxides alone it was hardly better than predicting no change. Barriers for electrons failed the same check (1.6 eV off, no better than no change), and oxynitrides, the interface's own dipole and the other properties are unchecked.", "properties": {"barrier for holes": {"bar": "missed, with an error in a change of 0.63 eV, where 0.5 was allowed and predicting no change gives 1.03", "least_change_taken_as_resolved": "0.65 eV"}}, "failed": {"barrier for electrons": "an error in a change of 1.63 eV, against a bar of 0.50 and 1.60 for predicting no change"}}, "known_limit": "Against 12 measured cases on GaN and SiC, ten of this method's conduction edges were within about 0.8 eV, as often high as low. MgO's was about 3 eV too low, and that of an oxide of Al and Ti 1.5 eV too high. So a change in the barrier for electrons between insulators was no better than predicting none.", "caveats": ["By our own rule, a cell is partly crystallised if its cations' strongest Bragg peak is over half a perfect crystal's. Glassy ones have 0.15 to 0.4 of it, and some lie between.", "The hybrid's gaps of these glasses can miss those of real films by about 2 eV either way. Silica's is 9.9 eV against a measured 8.9 (Afanas'ev and Stesmans, 2000), and MgO's barriers on GaN are 2.3 eV for holes and 0.1 for electrons, against a measured 1.2 and 2.8 (Supardan and colleagues, 2019)."], "against_photoemission": "This very pair wasn't compared. In the check's HfO₂ on GaN, the barrier for holes is 0.31 eV above the median of 2 series of measurements (whose values span 1.3 eV). This design may miss by another amount.", "percent_of_stacks_with_a_gap": 100.0, "channel_gap_ev": 3.154, "values": {"electron_barrier_ev": 2.281, "hole_barrier_ev": 1.15, "insulator_gap_ev": 6.585, "density_g_cm3": 6.799, "optical_permittivity": 3.499}, "standard_errors_of_sampling": {"electron_barrier_ev": 0.112, "hole_barrier_ev": 0.107, "insulator_gap_ev": 0.091, "density_g_cm3": 0.069, "optical_permittivity": 0.038}, "partly_crystallised_but_counted_with_the_rest": {"stacks": "0 of 10", "cells_of_the_glass": "0 of 6"}, "definitions": "The barrier for holes is the channel's valence edge less the insulator's, and that for electrons is the insulator's conduction edge less the channel's. By our own rule, the glass's valence edge passes over one filled level for every 20 anions, which in oxides usually puts it 0.2 to 0.7 eV under the highest, and with nitrogen can put it further. Its conduction edge passes over up to as many empty levels that are spread over fewer than ten atoms.", "run_times": ["r²SCAN and HSE06 on the channel's crystal in our DFT code (4 atoms): 11 s on 16 vCPUs (Intel Xeon).", "melt, quench and vibrations of the glass with PET-MAD, 6 runs (112 atoms): 1,629 to 2,533 s each on 4 vCPUs (AMD EPYC).", "r²SCAN relaxation of the glass in our DFT code, 6 runs (112 atoms): 223 to 724 s each on 16 vCPUs (AMD EPYC, Intel Xeon).", "levels of the glass in our DFT code, once with HSE06 and twice with dielectric-dependent PBE0, 6 runs (112 atoms): 414 to 774 s each on 16 vCPUs (AMD EPYC, Intel Xeon).", "melt and quench of the insulator on the channel with PET-MAD, 10 runs (289 atoms): 720 to 1,611 s each on 16 vCPUs (AMD EPYC, Intel Xeon).", "r²SCAN relaxation of the stack in our DFT code, 10 runs (379 atoms): 372 to 652 s each on 16 vCPUs (AMD EPYC, Intel Xeon)."]}